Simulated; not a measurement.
{"formula": "Sr2AgAl3", "space_group": "Cm", "property": "electron–phonon coupling and superconductivity", "method": {"name": "Harmonic phonons and their coupling to the electrons by linear response in r²SCAN, without spin–orbit coupling, and then the isotropic Eliashberg equations, with an assumed μ* of 0.13, the conventional value (arXiv:cond-mat/9604124), which we take at the phonons' root mean square energy", "program": "dft", "known_error": "In our tests on 39 superconductors it gave 0.3 to 5.5 times the measured transition temperature, and typically 1.3 times, on 20 its λ was typically 1.5 times the value inferred from experiment, and a few metals that hardly superconduct, or don't, got transitions of up to 12 K."}, "notes": ["The mesh of phonons stands for a supercell 12 Å wide. The electrons' smearing of 0.4 eV, with which the phonons were calculated, can hide a weak charge-density wave. For the sums over the Fermi surface, the phonons and their coupling were interpolated onto a much denser mesh.", "Our own script gets the gap at 0 K, which is Δ and not 2Δ, from the isotropic transition by Mitrović's fit, the coherence length from that gap, and the penetration depth from λ and the plasma energy, as means over directions for a crystal without defects."], "caution": "Some of these results are doubtful; see the notes after them.", "structure": {"cell": {"a": 11.195, "b": 4.707, "c": 7.885, "beta": 133.1}, "sites": [["Sr", "2a", 0, 0, 0], ["Sr", "2a", 0.1029, 0, 0.6103], ["Ag", "2a", 0.3862, 0, 0.5809], ["Al", "2a", 0.3914, 0, 0.2064], ["Al", "2a", 0.7143, 0, 0.3995], ["Al", "2a", 0.7179, 0, 0.0405]], "relaxed_in": "r²SCAN", "starting_structure": "a calculated one from the Alexandria database"}, "values": {"electron_phonon_coupling_lambda": 0.53, "lambda_by_the_element_that_moves": {"Sr": 0.18, "Ag": 0.12, "Al": 0.23}, "three_lowest_branches_share_of_lambda_percent": 28, "most_strongly_coupled_share_of_the_zone_that_gives_half_of_lambda_percent": 43, "superconducting_temperature_K": 1.4, "superconducting_temperature_at_other_mu_star_K": {"0.10": 2.2, "0.16": 0.76}, "superconducting_temperature_anisotropic_K": 1.6, "superconducting_temperature_by_mcmillans_formula_K": 1.6, "superconducting_temperature_by_allen_and_dynes_formula_K": 1.6, "superconducting_gap_meV": 0.21, "gap_spread_percent": 32, "london_penetration_depth_nm": 69, "coherence_length_nm": 280, "sommerfeld_coefficient_with_phonon_enhancement_mJ_per_K2_per_mol_of_formula_units": 15, "states_of_both_spins_at_fermi_level_per_eV_per_atom": 0.67, "plasma_energy_eV": 3.5, "root_mean_square_fermi_speed_1e6_m_per_s": 0.42, "coupling_weighted_logarithmic_mean_phonon_energy_meV": 14, "coupling_weighted_root_mean_square_phonon_energy_meV": 18, "lambda_times_mean_square_phonon_energy_meV2": 180, "phonon_energy_below_which_half_of_lambda_lies_meV": 14, "highest_phonon_energy_meV": 37}, "ground_state": {"method": "r²SCAN", "program": "dft", "energy_above_hull_meV_per_atom": 20, "magnetic_order": "none"}, "notes_on_the_results": {"notes": ["The density of states is averaged over much less than 0.1 eV, and a mean over that range differs from it.", "The anisotropic transition temperature is from equations that let the gap vary over the Fermi surface, and follow the density of states away from the Fermi level. At a quarter of that temperature, the middle 90% of the states at the Fermi level have gaps of 0.20 to 0.27 meV, a spread of 32% of their mean.", "With an eighth of the points on the mesh for the Fermi surface, λ comes out within 1%, and the transition within 0.1 K. The full mesh's density of states is within 3% of the converged one. The phonons' own mesh wasn't refined. At q = (0, 0, 0.5), q = (0.5, 0.5, 0), q = (0.5, 0.5, −0.5), q = (0.5, 0.5, −1) and q = (1, 0, 0) in the reciprocal axes of the cell that is given, where a distortion would double the primitive cell, the phonons are merely interpolated, so an instability there could be missed."]}, "run_times": {"this_property": ["r²SCAN single point, 2 runs (6 atoms): 5 s (60 k-points) and 18 s (576 k-points) on 4 vCPUs.", "r²SCAN relaxation (6 atoms, 256 k-points, 3 steps): 34 s on 4 vCPUs (Intel Xeon Platinum 8259CL).", "r²SCAN DFPT electron–phonon coupling with its ground state, Boltzmann resistivity and Eliashberg equations (6 atoms, 324 k-points, 12-point q-mesh, 6,144-point fine k- and q-mesh): 1.8 h on 60 vCPUs (Intel Xeon).", "Together these used 107 vCPU-hours."]}}